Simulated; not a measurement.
{"formula": "WO3", "space_group": "Pbcm", "property": "electric field gradients and quadrupole couplings", "method": {"name": "r²SCAN", "program": "dft", "known_error": "In our tests on 74 crystals, 83 quadrupole couplings of various elements lay typically 10% from the measured ones, and within 25% four times in five, though small ones can be far off."}, "notes": ["The gradients are for atoms at rest. Vzz is the tensor's principal value of largest size. A coupling is the size of eQVzz/h, for the isotope's tabulated quadrupole moment Q (Stone, IAEA, INDC(NDS)-0833, 2021). A site's number counts its element's sites in the structure's order.", "Spin–orbit coupling is left out, which can move the gradients at and beside W. In our tests it moved some heavy elements' by next to nothing, and Bi's in Bi₂Se₃ by over half.", "We haven't compared a gradient at W with measurement, so the known error doesn't cover it.", "The remaining notes are on the crystal's structure and ground state.", "The gap in r²SCAN is typically 20 to 30% too narrow, by our tests."], "caution": "Some of these results are doubtful; see the notes after them.", "values": {"sites": {"W": {"Vzz_1e21_V_per_m2": 15.6, "asymmetry": 0.9}, "O1": {"Vzz_1e21_V_per_m2": 5.96, "asymmetry": 0.05, "Vzz_axis": "at 14° to its shortest bond (to W)", "isotope": "17O", "quadrupole_coupling_size_MHz": 3.69, "highest_NQR_line_MHz": 1.11}, "O2": {"Vzz_1e21_V_per_m2": 3.48, "asymmetry": 0.44, "Vzz_axis": "along b (towards a neighbouring W)", "isotope": "17O", "quadrupole_coupling_size_MHz": 2.15, "highest_NQR_line_MHz": 0.625}, "O3": {"Vzz_1e21_V_per_m2": 2.4, "asymmetry": 0.32, "Vzz_axis": "along a (towards a neighbouring W)", "isotope": "17O", "quadrupole_coupling_size_MHz": 1.49, "highest_NQR_line_MHz": 0.438}}}, "structure": {"cell": {"a": 3.907, "b": 7.673, "c": 7.45}, "sites": [["W", "4d", 0.0608, 0.0298, 0.25], ["O", "4a", 0, 0, 0], ["O", "4d", 0.0076, 0.2598, 0.25], ["O", "4d", 0.4906, 0.5132, 0.25]], "relaxed_in": "r²SCAN", "starting_structure": "a calculated one from the Materials Project"}, "ground_state": {"method": "r²SCAN", "program": "dft", "energy_above_hull_meV_per_atom": 0, "magnetic_order": "none"}, "notes_on_the_results": {"notes": ["By Löwdin's projections, O1's p orbital along the axis of Vzz holds 1.54 electrons, and the two across it 1.68 each on average; O2's p orbital along the axis of Vzz holds 1.56 electrons, and the two across it 1.64 each on average; O3's p orbital along the axis of Vzz holds 1.57 electrons, and the two across it 1.62 each on average. These counts move charge from anions to cations, so they compare only between sites with like neighbours, and to about 0.03 electron. In our tests an imbalance of under 0.2 electron followed the gradient poorly.", "Where the asymmetry is near 1, Vzz's sign and axis say little."]}, "run_times": {"this_property": ["r²SCAN single point with electric field gradients (16 atoms, 200 k-points): 8 s on 4 vCPUs (AMD EPYC).", "r²SCAN single point (16 atoms, 200 k-points): 27 s on 4 vCPUs (Intel Xeon).", "Together these used 2.3 vCPU-minutes."]}}